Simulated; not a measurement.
{"formula": "Fr2CeAg2Te4", "space_group": "C2/m", "property": "spin–orbit splittings at the band edges", "method": {"name": "r²SCAN with spin–orbit coupling", "program": "dft", "known_error": "In our tests on 11 semiconductors with no atom heavier than tellurium, r²SCAN's split-off energies were typically 5% under the measured ones (in Carrier and Wei, arXiv:cond-mat/0403409), while its gaps are usually too narrow, and its spin splittings have had only one test against measurement (Sakano et al., arXiv:1205.3005)."}, "notes": ["The bands, and so the gap, were made self-consistent with spin–orbit coupling, with no atom moved.", "The crystal has an inversion, which with time reversal keeps every level twofold, so no band's spins are split.", "Coordinates of k are in the reciprocal axes of the conventional cell.", "The remaining notes are on the crystal's structure and ground state.", "Nearly all the compounds of Fr from which the hull is built are copies of like elements' compounds, so a missing competing phase is likelier than usual.", "r²SCAN leaves the 4f electron of trivalent Ce at the Fermi level, which can make an insulator a metal. A partly filled 4f shell has several states in r²SCAN, and a calculation can end in one that is up to 0.1 eV per atom above the lowest.", "The ground state's two gaps alone don't show whether spin–orbit coupling has inverted the bands.", "r²SCAN+rVV10 puts Cu's and Ag's filled d levels too high, so such a compound's gap is typically 0.6 to 1.1 eV too narrow, and can close."], "caution": "Some of these results are doubtful; see the notes after them.", "structure": {"cell": {"a": 16.531, "b": 4.569, "c": 9.057, "beta": 108.02}, "sites": [["Fr", "4i", 0.136, 0, 0.5668], ["Ag", "4i", 0.3193, 0, 0.0164], ["Ce", "2a", 0, 0, 0], ["Te", "4i", 0.1922, 0, 0.1751], ["Te", "4i", 0.4855, 0, 0.2258]], "relaxed_in": "r²SCAN+rVV10", "starting_structure": "a guess, made by putting other elements into another crystal's structure, with its cell estimated from like compounds, by learned potentials and a fit to DFT's volumes"}, "values": {"r²SCAN_gap_without_the_coupling_eV": 0.23, "r²SCAN_gap_with_the_coupling_eV": 0.13, "valence_top_at": "zone-boundary point k = (0, 0, 0.5)", "conduction_bottom_at": "near k = (0, 0.5, 0)", "valence_spin_splitting_meV": 0, "valence_spin_splitting_coefficient_α_eV_Å": 0, "conduction_spin_splitting_meV": 0, "conduction_spin_splitting_coefficient_α_eV_Å": 0}, "ground_state": {"method": "r²SCAN+rVV10", "program": "dft", "energy_above_hull_meV_per_atom": 0, "magnetic_order": "none"}, "notes_on_the_results": {"notes": ["In so narrow a gap the coupling may have inverted the bands, which this calculation doesn't check.", "Without the coupling, neither edge is a threefold level that lies clear of the other bands, so no split-off energy is given.", "The remaining notes are on the crystal's structure and ground state.", "Its Ce comes out tetravalent, with no moment, which is doubtful in a compound without N, O, F or Cl: in our tests Ce was trivalent in all 30 such compounds that had a gap and a measured structure, though most of their formulas ask for that. So the real crystal, if it exists, may have moments on Ce, and then a narrower gap or none, whatever the method's usual error."]}, "run_times": {"this_property": ["r²SCAN single point, 2 runs (9 atoms): 31 s (36 k-points) and 2.1 min (135 k-points) on 4 vCPUs (Intel Xeon).", "r²SCAN single point with band energies (9 atoms, 80 k-points, bands at 143 k-points): 50 s on 16 vCPUs (Intel Xeon).", "r²SCAN single point with band energies (9 atoms, 80 k-points, bands at 32 k-points): 75 s on 4 vCPUs (Intel Xeon).", "r²SCAN+SOC single point with band energies (9 atoms, 60 k-points, with a search for the band edges over many further k-points): 9.6 min on 16 vCPUs (Intel Xeon).", "Together these used 3.1 vCPU-hours."]}}